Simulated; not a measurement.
{"formula": "Li4Be3(PO4)3Br", "space_group": "P-43n", "property": "refractive index and optical absorption", "method": {"name": "r²SCAN by independent particles, moved to HSE06's gap, without excitons, local fields, phonons or spin–orbit coupling", "program": "dft", "known_error": "In our tests on 54 crystals with direct gaps over 1.2 eV, it missed the refractive index measured below the gap by 3% on average, while Abbe numbers were about a quarter too high, and absorption near the edge was often only half the measured."}, "notes": ["The onsets share the error of HSE06's gap. In our tests on 19 crystals other than halides to which it gave over 6 eV, HSE06 missed the measured gap, mostly an edge of absorption, by 0.65 eV on average, and was usually too narrow.", "The remaining notes are on the crystal's structure and ground state.", "The gap in r²SCAN is typically 20 to 30% too narrow, by our tests."], "caution": "Some of these results are doubtful; see the notes after them.", "values": {"refractive_index_at_long_wavelengths": 1.58, "electronic_permittivity": 2.49, "refractive_index_at_589_nm": 1.59, "abbe_number": 75, "onset_of_direct_absorption_at_1_per_μm_eV": 7.52, "onset_above_band_gap_eV": 0.02, "onset_of_direct_absorption_at_10_per_μm_eV": 8.59, "direct_absorption_at_589_nm_per_μm": 0, "efficiency_of_an_ideal_solar_cell_0.5_μm_thick_by_direct_absorption_percent": 0.0}, "structure": {"cell": {"a": 8.07}, "sites": [["Li", "8e", 0.1828, 0.1828, 0.1828], ["Be", "6c", 0.25, 0.5, 0], ["P", "6d", 0.25, 0, 0.5], ["O", "24i", 0.0814, 0.3639, 0.6444], ["Br", "2a", 0, 0, 0]], "relaxed_in": "r²SCAN", "starting_structure": "a calculated one from the Materials Project"}, "ground_state": {"method": "r²SCAN", "program": "dft", "energy_above_hull_meV_per_atom": 0, "magnetic_order": "none"}, "notes_on_the_results": {"notes": ["Every transition is moved up by 0.82 eV, which makes the least direct gap 7.51 eV, as in HSE06. That is also its band gap.", "The transition across r²SCAN's least direct gap, at Γ, is allowed: its Kane energy 2|p|²/m is 3.64 eV, as a mean over polarisations. That is summed over the 3 transitions within about 0.03 eV of the lowest.", "Up to 15 eV, the mean ε₂, smoothed, has peaks of 2.5 at 10.3 eV, 3.7 at 11.4 eV and 3.9 at 12.3 eV.", "Spin–orbit coupling, which is left out, narrows the least direct gap by 0.14 eV, and may move the onsets by as much."]}, "run_times": {"this_property": ["HSE06 single point with band energies (46 atoms, 3×3×3 k-mesh, bands at 3 k-points): 50 s on 16 vCPUs (AMD EPYC).", "r²SCAN single point with independent-particle optics, 2 runs (46 atoms, 32 k-points): 32 s (1 k-point for the optics, 92 empty bands) and 11 min (136 empty bands) on 4 vCPUs (AMD EPYC).", "Together these used 58 vCPU-minutes."]}}